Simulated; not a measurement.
{"formula": "Ag2(NH3)4SO4", "space_group": "P-42_1c", "property": "phonon spectrum", "method": {"name": "harmonic phonons by finite displacements in r²SCAN+rVV10", "program": "The DFT code for the forces and phonopy 4.13 for the interpolation, with our own scripts for the force constants and sums", "known_error": "In our tests of r²SCAN on insulators without moments, the highest optical frequency at Γ, without any longitudinal shift, was typically 1.3% from the measured one (91 crystals) and the entropy at 298 K 1.2% (62), with nine in ten within about 6 and 4%, but one soft polar mode was 30% too low."}, "notes": ["The force constants are from frozen waves at 6 distinct wavevectors, on a superlattice that is at least 12 Å across.", "The LO–TO splitting is from Born charges and ε∞ found by perturbation theory with r²SCAN.", "The sums over the modes are given whether or not the crystal survives to each temperature, and leave out anharmonicity and thermal expansion.", "An instability between the calculated wavevectors could be missed, as could a weak one to a uniform strain.", "The Debye temperature is that of a Debye spectrum with the same mean frequency, and can lie far from the usual one, which rests on the sound waves.", "The dispersion's lines are in the reciprocal axes of the conventional cell, and run from Γ up to the wave that doubles the primitive cell. A point with * is interpolated, which is least sure for the lowest branches, and can make a real mode imaginary. At ζ = 0 the longitudinal modes have their shift for that direction. Only the lowest and the highest modes are listed, and … stands for the rest.", "The remaining notes are on the crystal's structure and ground state.", "r²SCAN+rVV10 puts Cu's and Ag's filled d levels too high, so such a compound's gap is typically 0.6 to 1.1 eV too narrow, and can close."], "caution": "Some of these results are doubtful; see the notes after them.", "values": {"has_imaginary_modes": false, "highest_frequency_cm-1": 3462, "optical_frequencies_at_gamma_cm-1": [41, 41, 47, 47, 48, 52, 52, 68, 68, 72, 72, 75, 75, 92, 104, 119, 124, 124, 136, 157, 157, 178, 185, 185, 188, 192, 208, 212, 212, 227, 227, 230, 237, 244, 244, 257, 261, 370, 380, 380, 380, 396, 400, 408, 417, 440, 442, 442, 442, 445, 456, 457, 471, 471, 475, 480, 480, 592, 597, 607, 607, 613, 613, 721, 721, 726, 730, 748, 757, 767, 770, 775, 775, 779, 779, 786, 786, 802, 813, 976, 976, 1084, 1084, 1086, 1086, 1106, 1106, 1244, 1253, 1257, 1257, 1267, 1276, 1276, 1292, 1646, 1652, 1652, 1659, 1660, 1670, 1672, 1672, 1678, 1678, 1685, 1695, 1695, 1696, 1697, 1708, 3297, 3297, 3297, 3308, 3308, 3308, 3309, 3342, 3378, 3378, 3379, 3379, 3383, 3390, 3390, 3393, 3398, 3400, 3400, 3408, 3418, 3418, 3419, 3456], "frequencies_at_zone_boundary_cm-1": {"X": [33, 33, 37, 37, 45, 45, 48, 48, 59, 59, 64, 64, 72, 72, 76, 76, 89, 89, 125, 125, 130, 130, 138, 138, 185, 185, 197, 197, 209, 209, 217, 217, 227, 227, 239, 239, 244, 244, 255, 255, 375, 375, 380, 380, 399, 399, 416, 416, 438, 438, 441, 441, 447, 447, 463, 463, 473, 473, 484, 484, 594, 594, 610, 610, 614, 614, 722, 722, 728, 728, 752, 752, 767, 767, 777, 777, 780, 780, 790, 790, 808, 808, 976, 976, 1085, 1085, 1095, 1095, 1114, 1114, 1245, 1245, 1262, 1262, 1271, 1271, 1291, 1291, 1648, 1648, 1655, 1655, 1664, 1664, 1676, 1676, 1677, 1677, 1691, 1691, 1696, 1696, 1702, 1702, 3297, 3297, 3302, 3302, 3308, 3308, 3328, 3328, 3378, 3378, 3381, 3381, 3390, 3390, 3392, 3392, 3400, 3400, 3404, 3404, 3419, 3419, 3443, 3443], "Z": [34, 34, 39, 39, 42, 42, 59, 59, 63, 63, 65, 65, 69, 69, 73, 73, 102, 102, 111, 111, 119, 119, 144, 144, 190, 190, 201, 201, 208, 208, 210, 210, 223, 223, 243, 243, 244, 244, 248, 248, 403, 403, 406, 406, 410, 410, 412, 412, 412, 412, 414, 414, 454, 454, 460, 460, 473, 473, 475, 475, 599, 599, 607, 607, 612, 612, 739, 739, 739, 739, 747, 747, 748, 748, 786, 786, 789, 789, 792, 792, 802, 802, 976, 976, 1089, 1089, 1100, 1100, 1111, 1111, 1248, 1248, 1264, 1264, 1265, 1265, 1278, 1278, 1647, 1647, 1652, 1652, 1653, 1653, 1660, 1660, 1696, 1696, 1697, 1697, 1697, 1697, 1706, 1706, 3300, 3300, 3302, 3302, 3307, 3307, 3318, 3318, 3378, 3378, 3378, 3378, 3386, 3386, 3388, 3388, 3407, 3407, 3409, 3409, 3412, 3412, 3462, 3462], "R": [34, 34, 42, 42, 46, 46, 55, 55, 57, 57, 62, 62, 70, 70, 77, 77, 90, 90, 112, 112, 145, 145, 149, 149, 187, 187, 190, 190, 200, 200, 212, 212, 225, 225, 240, 240, 247, 247, 251, 251, 403, 403, 406, 406, 408, 408, 410, 410, 414, 414, 415, 415, 451, 451, 457, 457, 476, 476, 477, 477, 598, 598, 609, 609, 611, 611, 739, 739, 741, 741, 745, 745, 748, 748, 787, 787, 790, 790, 796, 796, 798, 798, 976, 976, 1092, 1092, 1094, 1094, 1113, 1113, 1247, 1247, 1263, 1263, 1266, 1266, 1279, 1279, 1645, 1645, 1648, 1648, 1655, 1655, 1666, 1666, 1691, 1691, 1693, 1693, 1702, 1702, 1708, 1708, 3297, 3297, 3304, 3304, 3310, 3310, 3314, 3314, 3378, 3378, 3383, 3383, 3383, 3383, 3388, 3388, 3407, 3407, 3410, 3410, 3411, 3411, 3458, 3458], "M": [38, 38, 42, 42, 49, 49, 51, 51, 57, 57, 62, 62, 71, 71, 73, 73, 73, 73, 122, 122, 122, 122, 155, 155, 196, 196, 200, 200, 217, 217, 217, 217, 223, 223, 237, 237, 241, 241, 245, 245, 376, 376, 379, 379, 402, 402, 417, 417, 436, 436, 443, 443, 443, 443, 458, 458, 474, 474, 488, 488, 594, 594, 609, 609, 614, 614, 723, 723, 728, 728, 753, 753, 767, 767, 771, 771, 785, 785, 791, 791, 806, 806, 976, 976, 1087, 1087, 1088, 1088, 1119, 1119, 1244, 1244, 1257, 1257, 1282, 1282, 1290, 1290, 1651, 1651, 1652, 1652, 1665, 1665, 1672, 1672, 1681, 1681, 1695, 1695, 1696, 1696, 1698, 1698, 3295, 3295, 3301, 3301, 3319, 3319, 3322, 3322, 3380, 3380, 3381, 3381, 3390, 3390, 3392, 3392, 3401, 3401, 3404, 3404, 3418, 3418, 3439, 3439], "A": [41, 41, 45, 45, 54, 54, 54, 54, 55, 55, 56, 56, 74, 74, 74, 74, 111, 111, 111, 111, 136, 136, 150, 150, 185, 185, 196, 196, 198, 198, 198, 198, 228, 228, 243, 243, 250, 250, 250, 250, 404, 404, 404, 404, 406, 406, 410, 410, 415, 415, 415, 415, 450, 450, 454, 454, 478, 478, 479, 479, 598, 598, 610, 610, 610, 610, 742, 742, 744, 744, 744, 744, 744, 744, 791, 791, 791, 791, 795, 795, 795, 795, 976, 976, 1098, 1098, 1098, 1098, 1103, 1103, 1246, 1246, 1266, 1266, 1266, 1266, 1280, 1280, 1641, 1641, 1653, 1653, 1653, 1653, 1671, 1671, 1686, 1686, 1697, 1697, 1697, 1697, 1711, 1711, 3297, 3297, 3309, 3309, 3309, 3309, 3309, 3309, 3381, 3381, 3383, 3383, 3383, 3383, 3387, 3387, 3407, 3407, 3411, 3411, 3411, 3411, 3456, 3456]}, "dispersion_cm-1": {"(ζ, 0, 0)": {"ζ = 0": [0, 0, 0, 41, 42, 47, 48, 48, 52, 52, 68, 68, 72, 75, 75, 81, 92, "…", 3408, 3418, 3419, 3431, 3456], "ζ = 1/4*": [19, 20, 33, 41, 44, 44, 47, 49, 56, 56, 66, 68, 69, 73, 77, "…", 3407, 3418, 3419, 3434, 3452], "ζ = 1/2": [33, 33, 37, 37, 45, 45, 48, 48, 59, 59, 64, 64, 72, 72, 76, 76, 89, 89, 125, 125, 131, 131, 138, 138, 185, 185, 197, 197, 209, 209, "…", 3392, 3392, 3400, 3400, 3404, 3404, 3419, 3419, 3443, 3443]}, "(ζ, ζ, 0)": {"ζ = 0": [0, 0, 0, 41, 42, 47, 48, 48, 52, 52, 68, 68, 72, 75, 75, 81, 92, "…", 3408, 3418, 3419, 3431, 3456], "ζ = 1/4*": [24, 26, 35, 40, 43, 48, 49, 53, 57, 57, 63, 68, 70, 71, 75, "…", 3406, 3418, 3419, 3435, 3448], "ζ = 1/2": [38, 38, 42, 42, 49, 49, 51, 51, 57, 57, 62, 62, 71, 71, 73, 73, 73, 73, 122, 122, 122, 122, 155, 155, 196, 196, 200, 200, 217, 217, "…", 3392, 3392, 3401, 3401, 3404, 3404, 3418, 3418, 3439, 3439]}, "(0, 0, ζ)": {"ζ = 0": [0, 0, 0, 41, 41, 47, 47, 48, 52, 52, 68, 68, 72, 72, 75, 75, 99, 104, 119, 124, 124, 136, 157, 157, "…", 3400, 3400, 3418, 3418, 3419, 3444, 3456], "ζ = 1/4*": [24, 24, 38, 38, 44, 44, 49, 55, 55, 55, 67, 68, 68, 69, 81, 81, 106, 106, 109, 114, 127, 135, 135, "…", 3404, 3404, 3414, 3416, 3416, 3452, 3460], "ζ = 1/2": [34, 34, 39, 39, 42, 42, 59, 59, 63, 63, 65, 65, 69, 69, 73, 73, 102, 102, 111, 111, 119, 119, 144, 144, 190, 190, 201, 201, 208, 208, "…", 3388, 3388, 3407, 3407, 3409, 3409, 3412, 3412, 3462, 3462]}}, "density_of_states": {"bin_width_cm-1": 200, "percent_of_modes": [21, 11, 13, 13, 3, 4, 6, 0, 12, 0, 0, 0, 0, 0, 0, 0, 12, 6]}, "mean_frequency_cm-1": 1133, "mean_frequency_by_element_cm-1": {"Ag": 91, "O": 480, "N": 579, "H": 1747, "S": 665}, "debye_temperature_of_the_mean_frequency_K": 2173, "widest_gap_cm-1": 1584, "branch_groups": [{"branches": 24, "range_cm-1": [0, 159], "kinetic_energy_percent": {"Ag": 45, "O": 33, "N": 12}}, {"branches": 16, "range_cm-1": [178, 262], "kinetic_energy_percent": {"N": 66, "H": 18, "O": 13}}, {"branches": 20, "range_cm-1": [370, 488], "kinetic_energy_percent": {"H": 45, "N": 30, "O": 20}}, {"branches": 2, "range_cm-1": [592, 599], "kinetic_energy_percent": {"O": 77, "S": 21}}, {"branches": 4, "range_cm-1": [607, 619], "kinetic_energy_percent": {"O": 75, "S": 21}}, {"branches": 16, "range_cm-1": [721, 813], "kinetic_energy_percent": {"H": 91}}, {"branches": 2, "range_cm-1": [976, 977], "kinetic_energy_percent": {"O": 100}}, {"branches": 6, "range_cm-1": [1084, 1124], "kinetic_energy_percent": {"O": 54, "S": 44}}, {"branches": 8, "range_cm-1": [1244, 1293], "kinetic_energy_percent": {"H": 85, "N": 13}}, {"branches": 16, "range_cm-1": [1641, 1711], "kinetic_energy_percent": {"H": 95}}, {"branches": 8, "range_cm-1": [3295, 3342], "kinetic_energy_percent": {"H": 98}}, {"branches": 14, "range_cm-1": [3378, 3419], "kinetic_energy_percent": {"H": 92}}, {"branches": 2, "range_cm-1": [3431, 3462], "kinetic_energy_percent": {"H": 92}}], "zero_point_energy_meV_per_atom": 210.6, "vibrational_free_energy_meV_per_atom": {"50 K": 210, "100 K": 208, "200 K": 200, "298 K": 188, "600 K": 127, "1000 K": 9}, "vibrational_entropy_J_per_K_mol_atoms": {"50 K": 2.3, "100 K": 5.2, "200 K": 10.2, "298 K": 14.2, "600 K": 23.9, "1000 K": 32.9}, "isochoric_heat_capacity_J_per_K_mol_atoms": {"50 K": 3.1, "100 K": 5.5, "200 K": 9.0, "298 K": 11.5, "600 K": 16.1, "1000 K": 19.3}, "isochoric_specific_heat_at_298_K_J_per_g_K": 0.693, "mean_on_site_force_constant_N_per_m": {"Ag": 141, "O": 341, "N": 815, "H": 263, "S": 1201}, "rms_displacement_along_one_axis_at_298_K_Å": {"Ag": 0.164, "O": 0.175, "N": 0.162, "H": 0.208, "S": 0.13}, "rms_displacement_along_one_axis_at_0_K_Å": {"Ag": 0.053, "O": 0.075, "N": 0.074, "H": 0.141, "S": 0.051}, "rms_displacement_by_axis_at_298_K_Å": {"Ag": {"c": 0.15, "perpendicular to c": 0.171}, "O": {"c": 0.17, "perpendicular to c": 0.178}, "N": {"c": 0.152, "perpendicular to c": 0.166}, "H": {"c": 0.201, "perpendicular to c": 0.212}, "S": {"c": 0.11, "perpendicular to c": 0.139}}}, "structure": {"cell": {"a": 8.359, "c": 6.253}, "sites": [["Ag", "4d", 0, 0.5, 0.0097], ["O", "8e", 0.0595, 0.1327, 0.1361], ["N", "8e", 0.1129, 0.7256, 0.4924], ["H", "8e", 0.0659, 0.7869, 0.3653], ["H", "8e", 0.1021, 0.7952, 0.626], ["H", "8e", 0.2322, 0.7072, 0.4645], ["S", "2a", 0, 0, 0]], "relaxed_in": "r²SCAN+rVV10", "starting_structure": "a measured one from the Crystallography Open Database"}, "ground_state": {"method": "r²SCAN+rVV10", "program": "dft", "energy_above_hull_meV_per_atom": 43, "magnetic_order": "none"}, "notes_on_the_results": {"notes": ["The optical frequencies at Γ are without the shift of the longitudinal modes, which takes none above the highest.", "The zone's boundary is listed only where a wave doubles the cell. The softest mode there has 68% of its kinetic energy on Ag, 15% on N and 11% on O.", "The displacements are rough, since they rest on long waves that slide layers, chains or molecules past one another."]}, "run_times": {"this_property": ["r²SCAN+rVV10 single point, 163 runs: from 16 s (46 atoms, 64 k-points) to 53 s (92 atoms, 32 k-points) on 16 vCPUs (AMD EPYC), summing to 88 min.", "r²SCAN DFPT permittivity and Born charges with their ground state (46 atoms, 24 k-points, further k-points of its own for the field's response): 26 s on 16 vCPUs (AMD EPYC).", "phonopy, phonon spectrum and thermal properties from given force constants (46 atoms): 8 s on 4 vCPUs (AMD EPYC).", "phonopy, phonon density of states from given force constants (46 atoms): 3 s on 4 vCPUs (AMD EPYC).", "phonopy, phonon dispersion from given force constants (46 atoms): 2 s on 4 vCPUs (AMD EPYC).", "Together these used 24 vCPU-hours."]}}